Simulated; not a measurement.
{"formula": "La2Fe2Si2C", "space_group": "C2/m", "property": "magnetic ordering temperature, exchange couplings and magnons", "method": {"name": "r²SCAN linear response, with a classical Monte Carlo", "program": "The DFT code and UppASD 6.0.2"}, "notes": ["The spins are turned slightly, with all the electrons free to relax, and the energy is mapped on E = −Σ J e·e over pairs of unit vectors, so a positive J favours parallel spins.", "The model leaves out anisotropy, which can hold a collinear order against a small gain.", "The Curie–Weiss temperature is much rougher than an ordering temperature, and can have the wrong sign where couplings compete.", "A coupling's neighbours are the number of such pairs that an atom of its first site has, on average.", "The remaining notes are on the crystal's structure and ground state.", "r²SCAN can give a metal moments that are too large, or that the real one lacks, and can choose the wrong order."], "caution": "Some of these results are doubtful; see the notes after them.", "values": {"neel_temperature_K": null, "mean_field_temperature_K": null, "curie_weiss_temperature_K": -964, "model_keeps_the_order": false, "magnon_bandwidth_meV": null, "mean_spins_with_what_they_induce_μB": {"Fe": 1.57}, "chief_couplings": [{"pair": "Fe–Fe", "distance_Å": 3.11, "neighbours": 1, "spins": "opposed", "J_meV": -52.0}, {"pair": "Fe–Fe", "distance_Å": 3.11, "neighbours": 1, "spins": "parallel", "J_meV": 3.2}, {"pair": "Fe–Fe", "distance_Å": 3.62, "neighbours": 1, "spins": "opposed", "J_meV": -112.6}, {"pair": "Fe–Fe", "distance_Å": 4.09, "neighbours": 2, "spins": "opposed", "J_meV": -23.3}, {"pair": "Fe–Fe", "distance_Å": 5.46, "neighbours": 1, "spins": "parallel", "J_meV": 9.8}, {"pair": "Fe–Fe", "distance_Å": 5.46, "neighbours": 1, "spins": "parallel", "J_meV": 2.1}, {"pair": "Fe–Fe", "distance_Å": 5.64, "neighbours": 1, "spins": "parallel", "J_meV": 11.6}, {"pair": "Fe–Fe", "distance_Å": 5.98, "neighbours": 2, "spins": "parallel", "J_meV": -9.1}, {"pair": "Fe–Fe", "distance_Å": 5.98, "neighbours": 2, "spins": "opposed", "J_meV": -6.2}, {"pair": "Fe–Fe", "distance_Å": 6.05, "neighbours": 4, "spins": "half opposed", "J_meV": -3.8}]}, "structure": {"cell": {"a": 11.236, "b": 4.085, "c": 7.198, "beta": 128.99}, "sites": [["La", "4i", 0.4443, 0, 0.7014], ["Fe", "4i", 0.19, 0, 0.0863], ["Si", "4i", 0.1864, 0, 0.7555], ["C", "2a", 0, 0, 0]], "relaxed_in": "r²SCAN", "starting_structure": "a calculated one from the Materials Project"}, "ground_state": {"method": "r²SCAN", "program": "dft", "energy_above_hull_meV_per_atom": 0, "magnetic_order": "antiferromagnetic"}, "notes_on_the_results": {"notes": ["The state that began with all its spins parallel has lost its moments, and lies 81 meV per spin above this order in r²SCAN, which is far less than parallel spins do in the model. So its spins don't follow the model, and none of these values can be relied on.", "In this calculation it is a metal.", "All of one atom's couplings add up to: Fe +240 meV. In such a sum each counts as positive where it favours this order. The model fades them out between 12 and 24 Å, and each sum is of the faded ones, though the chief couplings are given whole. Pairs that the crystal's symmetry relates have different couplings in this order, which no Heisenberg model on a rigid lattice would give. One cause may be that the order strains the cell, so that the pairs' lengths differ from those listed by up to 0.06 Å. The couplings are therefore averaged for all but the magnons, and then add up to: Fe +186 meV. In the model, parallel spins lie 218 meV per spin above this order, with the structure held.", "Cooled in UppASD, the model ends in a spiral or canted state, 0.64 meV per spin below this order. That gain is 0.7% of the cooled state's energy. In that state the Fe–Fe pairs at 3.11 Å that are opposed in this order have a mean cosine of 0.00, and the Fe–Fe pairs at 3.11 Å that are parallel in this order have a mean cosine of 0.00.", "In a classical Monte Carlo (UppASD) the cooled state orders at 238 K, against 725 K in mean field. Since that state isn't the collinear order that was calculated, neither of its temperatures is given as a value. Couplings from small turns may not hold so far from the calculated order, so they suggest only that turning some spins would lower it. In one direction the order has next to no stiffness, so the Monte Carlo's figure depends much on the shape of the sample that was simulated, and isn't given as a value.", "The response is on a k-mesh of 396 points, with a smearing of 0.1 eV.", "A metal's distant couplings converge slowly. In our test on 142 metals of up to 16 atoms, by the force theorem, a k-mesh 1.5 times as fine, with the couplings faded out by 36 Å, changed the mean-field temperature by a median 1%. It changed those stiffnesses and magnon speeds that we would give as values by a median 3%, and one in ten by over 14%, and it reversed the order's stability against small turns in 9 of the metals.", "The remaining notes are on the crystal's structure and ground state.", "In its magnetic order, a distortion strains the crystal by up to 0.6% and shifts atoms by up to 0.04 Å, which is averaged out in the structure that is given."]}, "run_times": {"this_property": ["r²SCAN single point (14 atoms, 60 k-points, spin-polarised, light settings): 7 s on 16 vCPUs (AMD EPYC).", "r²SCAN single point with exchange couplings (14 atoms, 396 k-points, spin-polarised): 20 min on 16 vCPUs (Intel Xeon).", "UppASD, classical Heisenberg Monte Carlo temperature scan with the model's ground state and spin waves (4 spins and 1,816 couplings per cell, supercells of some thousands of spins): 14 min on 2 vCPUs (AMD EPYC).", "Together these used 5.9 vCPU-hours."]}}